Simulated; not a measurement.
{"formula": "Mn2ZrWO8", "space_group": "Cmmm", "property": "electric field gradients and quadrupole couplings", "method": {"name": "r²SCAN+U (U = 1.7 eV on Mn and 3 eV on W)", "program": "dft", "known_error": "In our tests on 74 crystals, none a known magnet or with a U, 83 quadrupole couplings lay typically 10% from the measured ones, but small ones can be far off, and in four salts with nearly degenerate d orbitals Fe's Mössbauer splittings were mostly 1.6 to 3 times too large."}, "notes": ["The gradients are for atoms at rest. Vzz is the tensor's principal value of largest size. A coupling is the size of eQVzz/h, for the isotope's tabulated quadrupole moment Q (Stone, IAEA, INDC(NDS)-0833, 2021). A site's number counts its element's sites in the structure's order.", "Spin–orbit coupling is left out, which can move the gradients at and beside W. In our tests it moved some heavy elements' by next to nothing, and Bi's in Bi₂Se₃ by over half.", "We haven't compared a gradient at W with measurement, so the known error doesn't cover it.", "The gradients are those of the magnetic state, whose order, uneven filling of the orbitals or slight distortion can give a site a gradient or an asymmetry that the structure's symmetry forbids. Where it makes a site's atoms differ, the largest is given. An NQR line leaves out the hyperfine field of that order, which would split it.", "The remaining notes are on the crystal's structure and ground state.", "In our tests on oxides, the gap in r²SCAN with a U missed measured ones by 0.5 eV on average, and was about as often too wide as too narrow.", "r²SCAN+U can choose the wrong magnetic order, or give one to a crystal that really has none."], "caution": "The crystal's structure or ground state is in some doubt; see the notes after the results.", "structure": {"cell": {"a": 6.522, "b": 7.024, "c": 6.05}, "sites": [["Mn", "4k", 0, 0, 0.2496], ["Zr", "2b", 0.5, 0, 0], ["W", "2c", 0.5, 0, 0.5], ["O", "4g", 0.1834, 0, 0], ["O", "4h", 0.1974, 0, 0.5], ["O", "8n", 0, 0.3158, 0.2704]], "relaxed_in": "r²SCAN+U (U = 1.7 eV on Mn and 3 eV on W)", "starting_structure": "a calculated one from the Alexandria database"}, "values": {"sites": {"Mn": {"Vzz_1e21_V_per_m2": 4.94, "asymmetry": 0.58, "Vzz_axis": "along a", "isotope": "55Mn", "quadrupole_coupling_size_MHz": 39.4, "highest_NQR_line_MHz": 11.2}, "Zr": {"Vzz_1e21_V_per_m2": 7.49, "asymmetry": 0.03, "isotope": "91Zr", "quadrupole_coupling_size_MHz": 31.9, "highest_NQR_line_MHz": 9.55}, "W": {"Vzz_1e21_V_per_m2": 26.0, "asymmetry": 0.29}, "O1": {"Vzz_1e21_V_per_m2": -5.59, "asymmetry": 0.7, "isotope": "17O", "quadrupole_coupling_size_MHz": 3.46, "highest_NQR_line_MHz": 0.961}, "O2": {"Vzz_1e21_V_per_m2": -6.95, "asymmetry": 0.24, "isotope": "17O", "quadrupole_coupling_size_MHz": 4.3, "highest_NQR_line_MHz": 1.28}, "O3": {"Vzz_1e21_V_per_m2": 2.2, "asymmetry": 0.1, "isotope": "17O", "quadrupole_coupling_size_MHz": 1.36, "highest_NQR_line_MHz": 0.408}}}, "ground_state": {"method": "r²SCAN+U", "program": "dft", "energy_above_hull_meV_per_atom": 58, "magnetic_order": "antiferromagnetic"}, "notes_on_the_results": {"notes": ["By Löwdin's projections, Mn's d orbitals hold 4.98 electrons, and dxy + dx²−y² − (dxz + dyz)/2 − dz² is +0.22, with z along the axis of Vzz. These counts move charge from anions to cations, so they compare only between sites with like neighbours, and to about 0.03 electron. A positive imbalance makes Vzz more positive, but uneven p orbitals, which aren't counted, often outweigh it.", "The remaining notes are on the crystal's structure and ground state.", "The electrons with a U may settle in several states, and this is the lowest that a search found in this cell."]}, "run_times": {"this_property": ["r²SCAN+U single point with electric field gradients (24 atoms, 144 k-points, spin-polarised): 24 s on 16 vCPUs (AMD EPYC).", "r²SCAN+U single point (24 atoms, 144 k-points, spin-polarised): 28 s on 16 vCPUs (AMD EPYC).", "Together these used 14 vCPU-minutes."]}}